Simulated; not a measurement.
{"formula": "Ti3V3Ga2", "space_group": "R32", "property": "magnetic ground state among collinear orders", "method": {"name": "r²SCAN", "program": "dft", "known_error": "On metals of V to Ni other than oxides and halides in our tests, it told rightly whether a magnet has a net moment or is an antiferromagnet in 82 of 96, made strong magnets' net moments 14% too large on average, and gave moments to 13 of 22 that have no magnetic order. Its competing phases and elements may have used any of our builds. Put on one zero, their energies agreed within 0.13 meV per atom in nine of ten, but about one magnetic run in fifty ended in another state."}, "notes": ["The moments are spins alone, and a site's is that within a sphere whose radius is about 0.4 of its atom's shortest bond.", "Plain r²SCAN's moments in the antiferromagnetic metals that we tested were about right where the measured ones are large, but 1 to 2 μB too high where those are about 2 μB or less. Plain r²SCAN also gives moments, small or large, to many metals that have no magnetic order."], "caution": "Some of these results are doubtful; see the notes after them.", "structure": {"cell": {"a": 6.996, "c": 8.575}, "sites": [["Ti", "9d", 0.7455, 0, 0], ["V", "9e", 0.2498, 0, 0.5], ["Ga", "6c", 0, 0, 0.2521]], "relaxed_in": "r²SCAN", "starting_structure": "a calculated one from the Open Quantum Materials Database"}, "values": {"magnetic_order": "antiferromagnetic", "kind_of_order_is_decided_in_this_method": true, "net_moment_μB_per_formula_unit": 0.0, "site_moments_μB": {"Ti": [0.6, -0.6, 0.0], "V": [1.38, -1.38], "Ga": [0.06, -0.06, 0.03, -0.03]}, "list_of_orders": [{"order": "the ground state's order (spins opposed in all of the Ti–V pairs at 2.47 Å, all at 2.99 Å, half of the V–V pairs at 3.02 Å and none at 3.04 Å)", "energy_meV_per_magnetic_atom": -12.8}, {"order": "parallel spins (0.1 μB on Ti)", "energy_meV_per_magnetic_atom": 0}, {"order": "spins opposed in 3/4 of the Ti–V pairs at 2.47 Å, half at 2.99 Å, all of the V–V pairs at 3.02 Å and 2/3 at 3.04 Å", "energy_meV_per_magnetic_atom": 0.0}]}, "ground_state": {"method": "r²SCAN", "program": "dft", "energy_above_hull_meV_per_atom": 51}, "notes_on_the_results": {"notes": ["By their coarse meshes of k-points, the list's energies can be several meV off.", "Spins are opposed in 1/4 of the V–V pairs at 3.03 Å. The spins form (001) layers 2.9 Å apart, two up and two down.", "This is the lowest state found from ten collinear starts. The list's distances and energies, per V, are from rougher runs with fewer k-points, on the structure relaxed from parallel spins. With the two compared states relaxed and with the full k-points, this state lies 24 meV per V below parallel spins. The list leaves out further states, from +17.1 up.", "In its magnetic order, a distortion shifts atoms by up to 0.05 Å, which is averaged out in the structure that is given."]}}